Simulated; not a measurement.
{"formula": "NbSe2", "space_group": "P-6m2", "property": "electron–phonon coupling and superconductivity", "method": {"name": "An attempt at harmonic phonons and their coupling to the electrons by linear response in r²SCAN, without spin–orbit coupling", "program": "dft", "known_error": "In our tests, several metals that have been made had an imaginary phonon in PBEsol, and of the 48 that didn't, three had one in r²SCAN."}, "notes": ["The run wasn't on the structure given, but on the one to which it relaxes again in r²SCAN without dispersion forces or moments.", "The remaining notes are on the crystal's structure and ground state.", "r²SCAN+rVV10 can give a metal moments that are too large, or that the real one lacks, and can choose the wrong order."], "caution": "The crystal's structure or ground state is in some doubt; see the notes after the results.", "structure": {"cell": {"a": 3.474, "c": 25.723}, "sites": [["Nb", "1a", 0, 0, 0], ["Nb", "1d", "1/3", "2/3", 0.5], ["Nb", "2g", 0, 0, 0.2488], ["Se", "2g", 0, 0, 0.4351], ["Se", "2h", "1/3", "2/3", 0.0648], ["Se", "2i", "2/3", "1/3", 0.1842], ["Se", "2i", "2/3", "1/3", 0.3138]], "relaxed_in": "r²SCAN+rVV10", "starting_structure": "a measured one from the Crystallography Open Database"}, "values": {"electron_phonon_coupling_lambda": null, "superconducting_temperature_K": null}, "measured": ["The measured superconducting critical temperature is 6.21 K, by magnetisation, on a single crystal (Patra et al., arXiv:2506.09413, 2025)."], "ground_state": {"method": "r²SCAN+rVV10", "program": "dft", "energy_above_hull_meV_per_atom": 0, "magnetic_order": "ferromagnetic", "kind_of_order_is_decided_in_this_method": false}, "notes_on_the_results": {"notes": ["No value is given. The ground state has moments, which a run in PBEsol didn't keep, and this calculation is of the crystal without them.", "In r²SCAN it has an imaginary harmonic phonon, of 9.4i meV at q = (0.5, 0, 0) in the reciprocal axes of the cell that is given. The crystal may distort, or be held by its atoms' own motion, or the functional may be wrong. In that phonon, Nb has 68% of the atoms' mean square displacement and Se 32%. That displacement is 72% in the plane of a and b and 28% along c. Of the mean square motion between Nb and its nearest neighbours (Se), 4% is along the bonds and the rest across them.", "The remaining notes are on the crystal's structure and ground state.", "The magnetic order is undecided, since the lowest states are too close to rank with confidence."]}, "run_times": {"this_property": ["r²SCAN single point (12 atoms, 49 k-points): 12 s on 4 vCPUs (AMD EPYC).", "r²SCAN relaxation, 2 runs (12 atoms): 13 s (392 k-points, 4 steps) and 20 s (242 k-points, 6 steps) on 16 vCPUs (AMD EPYC).", "r²SCAN DFPT electron–phonon coupling with its ground state, Boltzmann resistivity and Eliashberg equations, stopped early after an imaginary phonon (12 atoms, 128 k-points, 16-point q-mesh): 5.1 min on 60 vCPUs (Intel Xeon).", "Together these used 5.2 vCPU-hours."]}}